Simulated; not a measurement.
{"formula": "Hf3GeO8", "space_group": "I-42m", "property": "orbital make-up of the electronic states", "method": {"name": "r²SCAN, with Löwdin's projections of the states", "program": "our DFT code", "known_error": "In our tests on 61 crystals, our DFT code and VASP agreed within 0.05 eV on a centre and 1 point on a share nine times in ten, but another choice of orbitals often changes a share by 10 to 60% of itself, and typically moves a centre by 0.1 eV, or by 0.3 for an early metal's d and 0.7 for a metal's p."}, "notes": ["Our DFT code projects the states on free atoms' orbitals, made orthogonal by Löwdin's method, and our own script averages over energy, so counts and shares are approximate.", "A shell's centre is the mean energy of the middle 80% of its filled states, over all its element's atoms, and its marks are the means around their 10% and 90% points. Its count includes its share of the bonds, so a formally empty shell has one too.", "What a shell has below the lowest energy that is counted, as in the 2s bands of N, O and F, is left out, so its count can be short.", "Energies are from the valence-band top, and states are counted down to −12 eV, or −17 for Ge 4s. A shell may have gaps between its marks, so its centre is a mean and needn't be a level. Weight in a distant band can pull a mark far out, and the centre too.", "The shares of the highest filled and the lowest empty state are means over any states that are degenerate with them. Those within 0.3 eV can differ, since a flatter band nearby can outweigh that state.", "The rest of the states lies in shells that aren't named, such as most elements' outer s, or in no orbital, as between the atoms. Most metals' empty p shells aren't projected on, so their neighbours' counts and shares take in part of that weight.", "These states are calculated without spin–orbit coupling, which would split Hf 5d.", "The remaining notes are on the crystal's structure and ground state.", "The gap in r²SCAN is typically 20 to 30% too narrow, by our tests."], "structure": {"cell": {"a": 4.984, "c": 10.441}, "sites": [["Hf", "2a", 0, 0, 0], ["Hf", "4d", 0, 0.5, 0.25], ["Ge", "2b", 0, 0, 0.5], ["O", "8i", 0.1966, 0.1966, 0.1599], ["O", "8i", 0.2148, 0.2148, 0.4113]], "relaxed_in": "r²SCAN", "starting_structure": "a calculated one from the Materials Project"}, "values": {"filled_shells": {"Hf 5d": {"electrons_per_atom": 1.6, "centre_eV": -3.33, "lower_mark_eV": -5.2, "upper_mark_eV": -1.3}, "Ge 4s": {"electrons_per_atom": 0.6, "centre_eV": -7.1, "lower_mark_eV": -7.4, "upper_mark_eV": -4.4}, "Ge 4p": {"electrons_per_atom": 0.9, "centre_eV": -4.35, "lower_mark_eV": -5.3, "upper_mark_eV": -2.2}, "O 2p": {"electrons_per_atom": 5.0, "centre_eV": -2.48, "lower_mark_eV": -5.0, "upper_mark_eV": -0.6}}, "shares_within_0.3_eV_of_the_valence_band_top_percent": {"O 2p": 96, "Hf 5d": 2, "the rest": 2}, "shares_within_0.3_eV_of_the_conduction_band_bottom_percent": {"Hf 5d": 79, "O 2p": 10, "Ge 4s": 5, "the rest": 6}, "shares_of_the_highest_filled_state_percent": {"O 2p": 98, "the rest": 1}, "shares_of_the_lowest_empty_state_percent": {"Hf 5d": 90, "O 2p": 7, "the rest": 3}}, "ground_state": {"method": "r²SCAN", "program": "our DFT code", "energy_above_hull_meV_per_atom": 12, "magnetic_order": "none"}, "run_times": {"this_property": ["Our DFT code, r²SCAN single point with density of states (12 atoms, 6×6×6 k-mesh, 13×13×13 k-mesh for the density of states): 19 s on 16 vCPUs (AMD EPYC)."]}}